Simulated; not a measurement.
{"formula": "Mg2CrRh5B2", "space_group": "P4/mbm", "property": "relaxed structure and formation energy", "method": {"name": "r²SCAN", "program": "dft", "known_error": "On magnetic metals in our tests, it missed measured formation enthalpies by 0.08 eV per atom and volumes by 2% on average. Its competing phases and elements may have used one too. Put on one zero, their energies agreed within 0.13 meV per atom in nine of ten, but about one magnetic run in fifty ended in another state."}, "notes": ["A learned potential took the relaxation's first steps, and DFT finished it. No distortion of lower symmetry was looked for, except any that an order of spins or orbitals brings, so the crystal may be unstable against one.", "The hull is built from a list of measured and predicted phases of these elements, in the same method. Most of those were relaxed by a learned potential and then loosely by DFT, which in a few left the potential's cell as it was.", "In our tests the cohesive energies of 22 transition metals missed by 0.4 eV per atom on average, and a compound carries its elements' errors in proportion.", "The states at the Fermi level are averaged over about 0.1 eV.", "A label such as Rh1 counts that element's sites, in the structure's order.", "Our list of phases has no other structure of this formula, so none was compared.", "r²SCAN puts the magnetic metals Cr, Fe and Co too low in energy beside many of their compounds, so one that has been made can seem unstable, most of all where that element is among its competing phases. In our tests, the formation energies of CoSb, Co₂P, Zr₂Co, HfCo₂, FeGe, FeSi and Cr₃Si lay about 0.1 to 0.2 eV per atom above measured ones, but those of Pt's alloys with Cr or Fe (CrPt₃, FePt, FePt₃ and Fe₃Pt) lay about as far below.", "r²SCAN can give a metal moments that are too large, or that the real one lacks, and can choose the wrong order."], "values": {"formation_energy_eV_per_atom": -0.51, "energy_above_hull_meV_per_atom": 0, "cohesive_energy_eV_per_atom": 5.16, "band_gap_eV": 0.0, "states_at_fermi_level_per_eV_per_atom": 0.27, "unenhanced_sommerfeld_coefficient_mJ_per_K2_per_mol_of_atoms": 0.63, "density_g_per_cm3": 8.26, "volume_Å3_per_atom": 12.8, "magnetic_order": "antiferromagnetic", "kind_of_order_is_decided_in_this_method": true, "net_moment_μB_per_formula_unit": 0.0, "dimensions_of_bonding": 3, "is_polar": false, "nearest_neighbours_Å": {"Rh–B": 2.13, "Cr–Rh": 2.59, "Mg–B": 2.64}, "neighbours": {"Mg": "3 B (1 at 2.64 and 2 at 2.87 Å), 10 Rh (2 at 2.76, 4 at 2.80 and 4 at 2.92 Å) and 2 Mg at 2.90 Å", "Cr": "8 Rh at 2.59 Å and 2 Cr at 2.90 Å", "Rh1": "4 B at 2.20 Å, 6 Rh (4 at 2.74 and 2 at 2.90 Å) and 4 Mg at 2.76 Å", "Rh2": "2 B at 2.13 Å (85° apart), 2 Cr at 2.59 Å, 6 Rh at 2.74 to 3.04 Å and 4 Mg (2 at 2.80 and 2 at 2.92 Å)", "B": "6 Rh (4 at 2.13 and 2 at 2.20 Å) and 3 Mg (1 at 2.64 and 2 at 2.87 Å)"}, "shortest_distances_of_other_pairs_Å": {"Mg–Cr": 3.46}, "lowest_mixture_of_other_formulas": [{"formula": "Mg2Rh5B3", "space_group": "P4/mbm", "share_of_atoms": 0.4, "formation_energy_eV_per_atom": -0.557, "structure_is_by_analogy": true}, {"formula": "Mg3Rh5B2", "space_group": "P4/mbm", "share_of_atoms": 0.4, "formation_energy_eV_per_atom": -0.598, "structure_is_from": "the Materials Project"}, {"formula": "CrRh", "space_group": "P4/mmm", "share_of_atoms": 0.2, "formation_energy_eV_per_atom": -0.15, "structure_is_by_analogy": true}], "energy_above_that_mixture_meV_per_atom": -18}, "structure": {"cell": {"a": 9.399, "c": 2.897}, "sites": [["Mg", "4g", 0.1769, 0.6769, 0], ["Cr", "2a", 0, 0, 0], ["Rh", "2c", 0, 0.5, 0.5], ["Rh", "8j", 0.0711, 0.2176, 0.5], ["B", "4g", 0.3756, 0.8756, 0]], "relaxed_in": "r²SCAN", "before_relaxation": {"source": "a calculated one from the Materials Cloud three-dimensional crystals database, as copied in the data set Massive Atomic Diversity", "space_group": "P4/mbm", "cell": {"a": 9.321, "c": 2.845}, "sites": [["Mg", "4g", 0.1765, 0.6765, 0], ["Cr", "2a", 0, 0, 0], ["Rh", "2c", 0, 0.5, 0.5], ["Rh", "8j", 0.0709, 0.2143, 0.5], ["B", "4g", 0.3756, 0.8756, 0]]}}, "notes_on_the_results": {"notes": ["The formation energy is relative to hcp Mg, antiferromagnetic bcc Cr, fcc Rh and α-rhombohedral B.", "It has no gap, as the valence and conduction bands overlap, by at least 0.61 eV."]}, "run_times": {"relaxation_and_ground_state": ["r²SCAN single point, 2 runs (20 atoms): 15 s (162 k-points, light settings) and 21 s (32 k-points, spin-polarised) on 4 vCPUs (AMD EPYC).", "r²SCAN single point, 14 runs (spin-polarised): from 11 s (20 atoms, 162 k-points, light settings) to 94 s (40 atoms, 162 k-points, light settings) on 16 vCPUs (AMD EPYC), summing to 8.7 min.", "r²SCAN relaxation, 3 runs (spin-polarised): from 18 s (20 atoms, 144 k-points, 5 steps) to 76 s (40 atoms, 180 k-points, 4 steps) on 16 vCPUs (AMD EPYC), summing to 2.3 min.", "r²SCAN single point with band energies, 3 runs (40 atoms, 180 k-points, spin-polarised): from 64 s (bands at 36 k-points) to 85 s (bands at 72 k-points) on 16 vCPUs (AMD EPYC), summing to 3.8 min.", "Together these used 4.0 vCPU-hours."]}}